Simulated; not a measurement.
{"formula": "FeCuAl2", "space_group": "P4/mmm", "property": "relaxed structure and formation energy", "method": {"name": "r²SCAN", "program": "dft", "known_error": "On magnetic metals in our tests, it missed measured formation enthalpies by 0.08 eV per atom and volumes by 2% on average. Its competing phases and elements may have used any of our builds. Put on one zero, their energies agreed within 0.13 meV per atom in nine of ten, but about one magnetic run in fifty ended in another state."}, "notes": ["A learned potential took the relaxation's first steps, and DFT finished it. No distortion of lower symmetry was looked for, except any that an order of spins or orbitals brings, so the crystal may be unstable against one.", "The hull is built from a list of measured and predicted phases of these elements, in the same method. Most of those were relaxed by a learned potential and then loosely by DFT, which in a few left the potential's cell as it was.", "In our tests the cohesive energies of 22 transition metals missed by 0.4 eV per atom on average, and a compound carries its elements' errors in proportion.", "The states at the Fermi level are averaged over about 0.1 eV.", "The formation energy is relative to ferromagnetic bcc Fe, fcc Cu and fcc Al.", "r²SCAN puts the magnetic metals Cr, Fe and Co too low in energy beside many of their compounds, so one that has been made can seem unstable, most of all where that element is among its competing phases. In our tests, the formation energies of CoSb, Co₂P, Zr₂Co, HfCo₂, FeGe, FeSi and Cr₃Si lay about 0.1 to 0.2 eV per atom above measured ones, but those of Pt's alloys with Cr or Fe (CrPt₃, FePt, FePt₃ and Fe₃Pt) lay about as far below.", "r²SCAN can give a metal moments that are too large, or that the real one lacks, and can choose the wrong order."], "structure": {"cell": {"a": 4.081, "c": 3.012}, "sites": [["Fe", "1a", 0, 0, 0], ["Cu", "1c", 0.5, 0.5, 0], ["Al", "2e", 0, 0.5, 0.5]], "relaxed_in": "r²SCAN", "before_relaxation": {"source": "a calculated one from the Alexandria database", "space_group": "P4/mmm", "cell": {"a": 4.101, "c": 2.95}, "sites": [["Fe", "1a", 0, 0, 0], ["Cu", "1c", 0.5, 0.5, 0], ["Al", "2e", 0, 0.5, 0.5]]}}, "values": {"formation_energy_eV_per_atom": -0.273, "energy_above_hull_meV_per_atom": 0, "cohesive_energy_eV_per_atom": 4.21, "band_gap_eV": 0.0, "states_at_fermi_level_per_eV_per_atom": 0.44, "unenhanced_sommerfeld_coefficient_mJ_per_K2_per_mol_of_atoms": 1.03, "density_g_per_cm3": 5.74, "volume_Å3_per_atom": 12.54, "magnetic_order": "antiferromagnetic", "kind_of_order_is_decided_in_this_method": true, "net_moment_μB_per_formula_unit": 0.0, "dimensions_of_bonding": 3, "is_polar": false, "nearest_neighbours_Å": {"Cu–Al": 2.54, "Fe–Al": 2.54}, "neighbours": {"Fe": "8 Al at 2.54 Å and 4 Cu at 2.89 Å", "Cu": "8 Al at 2.54 Å and 4 Fe at 2.89 Å", "Al": "4 Fe at 2.54 Å, 4 Cu at 2.54 Å and 4 Al at 2.89 Å"}, "shortest_distances_of_other_pairs_Å": {"Fe–Fe": 3.01, "Cu–Cu": 3.01}, "lowest_mixture_of_other_formulas": [{"formula": "FeCu2Al4", "space_group": "R-3m", "share_of_atoms": 0.707, "formation_energy_eV_per_atom": -0.259, "structure_is_by_analogy": true}, {"formula": "Fe2Al", "space_group": "P-3m1", "share_of_atoms": 0.223, "formation_energy_eV_per_atom": -0.227, "structure_is_from": "Alexandria"}, {"formula": "Cu9Al4", "space_group": "P-43m", "share_of_atoms": 0.069, "formation_energy_eV_per_atom": -0.23, "structure_is_from": "the Materials Project"}], "energy_above_that_mixture_meV_per_atom": -23}, "notes_on_the_results": {"notes": ["Another structure of this formula, one from Alexandria in space group P4/mmm too but with its atoms arranged differently, lies 20 meV per atom above the crystal."]}, "run_times": {"relaxation_and_ground_state": ["The learned potential PET-OMat, first guess at the structure, which DFT may not use (4 atoms): 12 s on 4 vCPUs (AMD EPYC).", "r²SCAN single point, 17 runs: from 6 s (4 atoms, 576 k-points, light settings) to 36 s (8 atoms, 864 k-points, spin-polarised) on 4 vCPUs (Intel Xeon), summing to 4.7 min.", "r²SCAN relaxation (4 atoms, 784 k-points, spin-polarised, 7 steps): 24 s on 4 vCPUs (Intel Xeon).", "r²SCAN relaxation, 3 runs (spin-polarised): from 13 s (8 atoms, 384 k-points, 5 steps) to 17 s (4 atoms, 4,312 k-points, 6 steps) on 16 vCPUs (Intel Xeon), summing to 44 s.", "r²SCAN single point with band energies (8 atoms, 864 k-points, bands at 215 k-points, spin-polarised): 16 s on 16 vCPUs (Intel Xeon).", "Together these used 37 vCPU-minutes."]}}